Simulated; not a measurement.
{"formula": "Ba2Ag2ZnO2Se2", "space_group": "I4/mmm", "property": "phonon spectrum", "method": {"name": "harmonic phonons by finite displacements in r²SCAN", "program": "Our DFT code for the forces and phonopy 4.13 for the interpolation, with our own scripts for the force constants and sums", "known_error": "In our tests of r²SCAN, 11 of 136 crystals with a measured structure had an imaginary mode, and in 7 crystals whose lowest mode was at 20i to 73i cm⁻¹, VASP's lay within 9 cm⁻¹ of it."}, "notes": ["The force constants are from frozen waves at 4 distinct wavevectors, on a superlattice that is at least 8 Å across.", "The LO–TO splitting is from Born charges and ε∞ found by perturbation theory in our DFT code with r²SCAN.", "The optical frequencies at Γ are without the shift of the longitudinal modes.", "The zone's boundary is listed only where a wave doubles the cell.", "The dispersion's lines are in the reciprocal axes of the conventional cell, and run from Γ up to the wave that doubles the primitive cell. A point with * is interpolated, which is least sure for the lowest branches, and can make a real mode imaginary. At ζ = 0 the longitudinal modes have their shift for that direction. On a superlattice under 10 Å across, a low mode with * can be off by half or more, as one was in our test of HfVGe.", "A negative frequency is an imaginary one.", "Wavevectors q are in the reciprocal axes of the conventional cell.", "The remaining notes are on the crystal's structure and ground state.", "r²SCAN puts Cu's and Ag's filled d levels too high, so such a compound's gap is typically 0.6 to 1.1 eV too narrow, and can close."], "caution": "Some of these results are doubtful; see the notes after them.", "structure": {"cell": {"a": 4.226, "c": 20.275}, "sites": [["Ag", "4d", 0, 0.5, 0.25], ["Ba", "4e", 0, 0, 0.4134], ["Zn", "2a", 0, 0, 0], ["O", "4c", 0, 0.5, 0], ["Se", "4e", 0, 0, 0.1621]], "relaxed_in": "r²SCAN", "starting_structure": "a calculated one from the Open Quantum Materials Database"}, "values": {"has_imaginary_modes": true, "most_imaginary_frequency_cm-1": -293, "most_imaginary_at": "q = (1/2, 1/2, 0)", "highest_frequency_cm-1": 465, "optical_frequencies_at_gamma_cm-1": [49, 49, 62, 64, 64, 70, 92, 92, 113, 113, 114, 127, 135, 142, 142, 143, 143, 170, 197, 215, 215, 338, 377, 377], "highest_longitudinal_frequency_at_gamma_cm-1": 406, "frequencies_at_zone_boundary_cm-1": {"q = (1/2, 1/2, 0)": [-293, 44, 44, 56, 56, 72, 74, 86, 90, 91, 104, 104, 117, 122, 147, 154, 155, 157, 158, 158, 208, 208, 210, 233, 233, 408, 465], "q = (0, 0, 1)": [32, 32, 36, 36, 52, 52, 70, 72, 72, 82, 82, 109, 120, 120, 135, 135, 142, 147, 147, 163, 169, 197, 215, 215, 377, 377, 407], "q = (1/2, 0, 1/2)": [47, 56, 62, 62, 68, 68, 77, 77, 88, 92, 106, 121, 122, 124, 135, 135, 138, 138, 159, 159, 190, 244, 269, 301, 336, 361, 386]}, "dispersion_cm-1": {"(ζ, 0, 0)": {"ζ = 0": [0, 0, 0, 49, 50, 62, 64, 64, 70, 92, 92, 113, 114, 126, 127, 135, 142, 143, 143, 144, 170, 197, 215, 312, 338, 377, 379], "ζ = 1/2*": [47, 57, 62, 62, 68, 69, 74, 79, 88, 92, 106, 121, 122, 124, 135, 135, 137, 138, 159, 159, 191, 244, 269, 301, 336, 361, 385], "ζ = 1": [32, 32, 36, 36, 52, 52, 70, 72, 72, 82, 82, 109, 120, 120, 135, 135, 142, 147, 147, 163, 169, 197, 215, 215, 377, 377, 407]}, "(ζ, ζ, 0)": {"ζ = 0": [0, 0, 0, 49, 50, 62, 64, 64, 70, 92, 92, 113, 114, 126, 127, 135, 142, 143, 143, 144, 170, 197, 215, 312, 338, 377, 379], "ζ = 1/4*": [-23, 42, 46, 61, 62, 66, 67, 77, 93, 95, 104, 120, 124, 131, 138, 138, 145, 148, 150, 150, 177, 179, 222, 281, 284, 377, 442], "ζ = 1/2": [-293, 44, 44, 56, 56, 72, 74, 86, 90, 91, 104, 104, 117, 122, 147, 154, 155, 157, 158, 158, 208, 208, 210, 233, 233, 408, 465]}, "(0, 0, ζ)": {"ζ = 0": [0, 0, 0, 49, 49, 64, 64, 70, 75, 92, 92, 113, 113, 114, 135, 142, 142, 143, 143, 163, 170, 197, 215, 215, 377, 377, 406], "ζ = 1/2*": [19, 19, 27, 45, 45, 68, 68, 69, 70, 87, 87, 111, 117, 117, 138, 138, 139, 146, 146, 163, 170, 197, 215, 215, 377, 377, 406], "ζ = 1": [32, 32, 36, 36, 52, 52, 70, 72, 72, 82, 82, 109, 120, 120, 135, 135, 142, 147, 147, 163, 169, 197, 215, 215, 377, 377, 407]}}, "density_of_states": {"bin_width_cm-1": 25, "percent_of_modes": [0, 7, 17, 13, 10, 16, 10, 3, 3, 4, 2, 2, 1, 1, 2, 2, 1, 1, 1], "percent_imaginary": 1.1}, "mean_frequency_cm-1": null, "zero_point_energy_meV_per_atom": null, "vibrational_entropy_J_per_K_mol_atoms": null, "isochoric_heat_capacity_J_per_K_mol_atoms": null}, "ground_state": {"method": "r²SCAN", "program": "our DFT code", "energy_above_hull_meV_per_atom": 42, "magnetic_order": "none"}, "notes_on_the_results": {"notes": ["There are imaginary modes at 1 of the 4 wavevectors that were calculated. The lowest calculated mode is 293i cm⁻¹ at q = (1/2, 1/2, 0). It has 100% of its kinetic energy on O, and moves the atoms mostly perpendicular to c. O moves furthest. So the crystal would distort at 0 K.", "The sums over the modes don't count as values, since they need every mode to be real. With every imaginary mode, which is 1.1% of all, taken as a real one of the same size, the sums over the zone give a mean frequency of 149 cm⁻¹, a zero-point energy of 27.7 meV per atom, and at 298 K an entropy of 38.8 and a heat capacity of 23.5 J/(K·mol of atoms).", "The remaining notes are on the crystal's structure and ground state.", "Another structure of this formula, one from the Materials Project in space group Cmce, lies 21 meV per atom below the crystal."]}, "run_times": {"this_property": ["Our DFT code, r²SCAN single point (9 atoms, 392 k-points): 21 s on 4 vCPUs (AMD EPYC).", "Our DFT code, r²SCAN single point, 29 runs: from 20 s (9 atoms, 392 k-points) to 2.7 min (18 atoms, 196 k-points) on 16 vCPUs, summing to 19 min.", "Our DFT code, r²SCAN DFPT permittivity and Born charges with their ground state (9 atoms, 128 k-points, 576-point k-mesh for the density and further k-points of its own for the field's response): 46 s on 16 vCPUs (AMD EPYC).", "phonopy, phonon spectrum and thermal properties from given force constants (9 atoms): 3 s on 4 vCPUs (AMD EPYC).", "phonopy, phonon density of states from given force constants (9 atoms): 2 s on 4 vCPUs (AMD EPYC).", "phonopy, phonon dispersion from given force constants (9 atoms): 2 s on 4 vCPUs (AMD EPYC).", "Together these used 5.4 vCPU-hours."]}}